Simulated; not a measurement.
{"formula": "MgZr2C", "space_group": "R3m", "property": "electric field gradients and quadrupole couplings", "method": {"name": "r²SCAN", "program": "dft", "known_error": "In our tests on 74 crystals, none a known magnet or with a U, 83 quadrupole couplings lay typically 10% from the measured ones, but small ones can be far off, and in four salts with nearly degenerate d orbitals Fe's Mössbauer splittings were mostly 1.6 to 3 times too large."}, "notes": ["The gradients are for atoms at rest. Vzz is the tensor's principal value of largest size. A coupling is the size of eQVzz/h, for the isotope's tabulated quadrupole moment Q (Stone, IAEA, INDC(NDS)-0833, 2021). A site's number counts its element's sites in the structure's order.", "The gradients are those of the magnetic state, whose order, uneven filling of the orbitals or slight distortion can give a site a gradient or an asymmetry that the structure's symmetry forbids. Where it makes a site's atoms differ, the largest is given. An NQR line leaves out the hyperfine field of that order, which would split it."], "caution": "Some of these results are doubtful; see the notes after them.", "values": {"sites": {"Mg": {"Vzz_1e21_V_per_m2": -1.94, "asymmetry": 0.0, "Vzz_axis": "along c", "isotope": "25Mg", "quadrupole_coupling_size_MHz": 9.34, "highest_NQR_line_MHz": 2.8}, "Zr1": {"Vzz_1e21_V_per_m2": 3.88, "asymmetry": 0.0, "isotope": "91Zr", "quadrupole_coupling_size_MHz": 16.5, "highest_NQR_line_MHz": 4.96}, "Zr2": {"Vzz_1e21_V_per_m2": 5.87, "asymmetry": 0.0, "isotope": "91Zr", "quadrupole_coupling_size_MHz": 25.0, "highest_NQR_line_MHz": 7.49}, "C": {"Vzz_1e21_V_per_m2": 0.26, "asymmetry": 0.0}}}, "structure": {"cell": {"a": 3.329, "c": 23.891}, "sites": [["Mg", "3a", 0, 0, 0], ["Zr", "3a", 0, 0, 0.2181], ["Zr", "3a", 0, 0, 0.4474], ["C", "3a", 0, 0, 0.8324]], "relaxed_in": "r²SCAN", "starting_structure": "a calculated one from the Alexandria database"}, "ground_state": {"method": "r²SCAN", "program": "dft", "energy_above_hull_meV_per_atom": 33, "magnetic_order": "antiferromagnetic"}, "notes_on_the_results": {"notes": ["At Zr1, Zr2 and C, a coarser mesh of k-points may change the gradient by up to a quarter, or by 0.04 × 10²¹ V/m² where it is small.", "The remaining notes are on the crystal's structure and ground state.", "The crystal's relaxation began in space group Cm with 4 atoms in the primitive cell, and ended within 0.03 Å of the higher symmetry of space group R3m.", "The crystal lies 33 meV per atom above another structure of this formula, one from Alexandria in space group R-3m.", "Each spin is spread over several atoms or lies between them. The spin density's absolute value adds up to 0.45 μB per formula unit, and the moments within atomic spheres, without their signs, to 0.13. The state that counts as parallel spins has a net moment of 0.24 μB per formula unit, though part of that state's own spin density is opposed, so that its absolute value adds up to 0.43. DFT often gives a metal weak moments that the real one lacks, so this one's may not be real."]}, "run_times": {"this_property": ["r²SCAN single point with electric field gradients (8 atoms, 2,880 k-points, spin-polarised): 5.2 min on 16 vCPUs (Intel Xeon).", "r²SCAN single point with electric field gradients (8 atoms, 1,200 k-points, spin-polarised): 10 min on 4 vCPUs (Intel Xeon).", "Together these used 2.1 vCPU-hours."]}}